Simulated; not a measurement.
{"step": "cyclo[C(CF3)CHC(CF3)OSiHO]* → SiHOC(CF3)(CHC(CF3)(O))*", "face": "Rh(111)", "about": "Part of a network of reactions for the thermal atomic layer deposition of Rh on itself. The slab was cut from the crystal at rev-vdW-DF2's lattice (a = 3.811 Å), and is 6.6 Å thick, with its lowest 50% of atoms held. In rev-vdW-DF2's tests of this slab with Cl, CO and an adatom, a finer k-mesh than the energies' moved an energy of adsorption by up to 0.01 eV (0.6%), a wider cell (where the site was the same) by 0.04 eV (2.1%), and more held layers by 0.06 eV (3.0%), where the percentages are of those energies' mean size. The clean slab has no moment in rev-vdW-DF2, but r²SCAN+rVV10 has a magnetic state that is 3 meV an atom lower, which isn't used.", "method": "Plane-wave PAW DFT in our DFT code. rev-vdW-DF2 made the structures and vibrations, from starts that learned potentials proposed, and r²SCAN+rVV10, optB88-vdW and RPBE are single points on those structures. optB88-vdW is close kin to rev-vdW-DF2, so their agreement shows little, and RPBE has no dispersion, so it binds large fragments too weakly. A star marks what is adsorbed. Each fragment is alone in its cell on a clean face, where a film that grows is crowded and rough. Energies are electronic, with no zero-point energy unless they say so. The slab is Rh100, with its lowest 50 atoms held, in a cell of 1.57 nm² by 25 Å, with a dipole correction. Its k-mesh is 2×2 shifted for structures and 3×3 for energies, which are extrapolated from a Gaussian smearing of 0.2 eV. Each energy had a search for lower electronic states. rev-vdW-DF2's also tested for a magnet, and the other methods have spin only where it found one. Wavenumbers are with the slab held still, so by the reduced mass the stretch of a bond to one of its atoms is too low, by up to about half where that atom is much the lighter. Reactants and products are each at their lowest found, and apart, from runs that aren't among those timed here. Atoms count as bonded within 1.22 times the sum of their covalent radii plus 0.1 Å, and hollows of different stacking aren't told apart.", "search": "The learned potential PET-MAD began 18 scans and 40 guesses with the bonds half made, and refined the lowest, which it also tried at 24 other places. Another learned potential climbed from 32 copies of the lowest tops. DFT tried 1 of the lowest paths, and a lower one may exist. Moves between sites and conformers are taken to be faster than the step. One calculator jumped between all these structures, which is the likely cause of any warning on its trajectory's energy.", "known_errors": ["Against 15 barriers of small molecules on Ru, Rh, Ir and NiAl, derived from measurements (three are those of functionals that match molecular beams, one of them RPBE), the mean absolute error was 0.41 eV (46% of the mean size) in rev-vdW-DF2, 0.50 (55%) in r²SCAN+rVV10, 0.35 (39%) in optB88-vdW and 0.16 (18%) in RPBE. On average rev-vdW-DF2 put the 7 from the gas 0.56 eV (77%) too low, the 5 splittings on the surface 0.29 eV (31%) too low and the 3 recombinations 0.28 eV (22%) too high. In rev-vdW-DF2, 29 differences between them of over 0.2 eV (0.87 on average) were 58% off, and 86% had the right sign. So rev-vdW-DF2 missed our pass mark (0.2 eV and 25%, with differences under 50% off and 85% right in sign). RPBE met it. Trends between faces are barely tested. No measured case had a halogen, a precursor or a large ligand, or was on Mo or a silicide.", "A random 162 steps were searched again on PET-MAD alone, about three times as hard and from another seed. In rev-vdW-DF2 its top was over 0.1 eV lower (about 14% of a typical barrier) in 24, and that much higher in 11. Only 10 of the lower ones were converged saddles that lead to the products, and those were at most 0.5 eV lower.", "As a test of the program alone, VASP made r²SCAN+rVV10 single points on the same structures for 1099 steps of smaller fragments without spin. Its barriers differed from our DFT code's by a mean 0.004 eV (0.6% of their mean size), and by at most 0.03."], "outcome": "The top is a saddle that was converged on DFT's forces, with a negative curvature along its mode. DFT relaxations from its two sides gave the structures before and after it. Those could stop at 0.05 eV/Å, so either may be a shelf and no true minimum.", "top_above_the_reactants_eV": {"rev-vdW-DF2": 0.49, "r²SCAN+rVV10": 0.52, "optB88-vdW": 0.57, "RPBE": 0.53, "range": "0.08 eV, 15% of their mean size (0.08 eV without RPBE)"}, "reaction_energy_eV": {"rev-vdW-DF2": 0.4, "r²SCAN+rVV10": 0.4, "optB88-vdW": 0.47, "RPBE": 0.48, "range": "0.08 eV, 18% of their mean size (0.07 eV without RPBE)", "signs": "agree"}, "rates": {"about": "By transition-state theory, at kT/h over the highest in free energy of the top and the two sides, with no tunnelling, diffusion or count of equivalent paths. Where two fragments meet, a constant is per site, and is to be multiplied by both coverages. The adsorbate's atoms vibrate harmonically on a rigid slab, with imaginary modes and those under 50 cm⁻¹ raised to that, which understates the entropy of what is loosely bound.", "°C": [200, 300, 400], "forward": {"rev-vdW-DF2_zero_point_change_to_the_top_eV": -0.05, "rev-vdW-DF2_prefactor_over_the_top_at_300_°C_per_s": "4.5e+12", "log10_rate_constant_per_s": {"rev-vdW-DF2": [7.9, 8.8, 9.4], "r²SCAN+rVV10": [7.6, 8.5, 9.2], "optB88-vdW": [7.0, 8.1, 8.8], "RPBE": [7.5, 8.4, 9.1], "range": [0.9, 0.7, 0.6], "range_without_RPBE": [0.9, 0.7, 0.6]}}, "backward": {"rev-vdW-DF2_zero_point_change_to_the_top_eV": -0.01, "rev-vdW-DF2_prefactor_over_the_top_at_300_°C_per_s": "2.5e+12", "log10_rate_constant_per_s": {"rev-vdW-DF2": [11.5, 11.7, 11.8], "r²SCAN+rVV10": [11.2, 11.4, 11.6], "optB88-vdW": [11.5, 11.7, 11.8], "RPBE": [12.0, 12.1, 12.1], "range": [0.8, 0.7, 0.5], "range_without_RPBE": [0.3, 0.3, 0.2]}}}, "in_rev-vdW-DF2": {"apart": {"cyclo[C(CF3)CHC(CF3)OSiHO]*": "C to 1 Rh (×3); Si to 1 Rh", "SiHOC(CF3)(CHC(CF3)(O))*": "O to 2 Rh; C to 1 Rh (×3); Si to 3 Rh"}, "along_the_path": {"before": {"eV_against_the_top_on_the_structures_mesh": -0.34, "parting_O13–Si14_Å": 1.79, "bonded": "C to 1 Rh (×3); O to 1 Rh; Si to 3 Rh"}, "top": {"eV_against_the_top_on_the_structures_mesh": 0.0, "parting_O13–Si14_Å": 2.5, "bonded": "C to 1 Rh (×3); O to 1 Rh; Si to 3 Rh"}, "after": {"eV_against_the_top_on_the_structures_mesh": -0.05, "parting_O13–Si14_Å": 2.99, "bonded": "C to 1 Rh (×2); C to 2 Rh; O to 2 Rh; Si to 3 Rh"}}, "at_the_top": {"bonds_to_the_slab_Å": {"C5–Rh(s)": [2.15], "C6–Rh(s)": [2.21], "C8–Rh(s)": [2.1], "O13–Rh(s)": [2.13], "Si14–Rh(s)": [2.32, 2.37, 2.62]}, "own_bonds_Å": {"F1–C2": 1.36, "C2–F3": 1.35, "C2–F4": 1.35, "C2–C5": 1.53, "C5–C6": 1.44, "C6–C8": 1.48, "C8–C9": 1.53, "C9–F10": 1.35, "C9–F11": 1.36, "C9–F12": 1.36, "C8–O13": 1.36, "Si14–H15": 1.49, "C5–O16": 1.37, "Si14–O16": 1.69}, "bader_charge_e": -0.06, "bader_charges_e": {"F1": -0.64, "C2": 1.75, "F3": -0.61, "F4": -0.64, "C5": 0.53, "C6": -0.09, "C8": 0.54, "C9": 1.74, "F10": -0.64, "F11": -0.64, "F12": -0.61, "O13": -0.97, "Si14": 2.04, "O16": -1.28}, "work_function_eV": {"clean": 5.42, "with_it": 5.63}, "d_band_centre_of_the_bonded_atoms_when_clean_eV": -1.77, "largest_move_of_a_slab_atom_Å": 0.26, "wavenumbers_cm-1": "51i 39 57 61 68 77 85 128 159 190 201 206 237 274 290 305 326 371 384 425 452 475 507 529 539 552 603 611 679 714 720 767 772 830 900 979 1005 1064 1076 1084 1087 1159 1175 1216 1228 1365 2133 3019", "structure_Å": "F1 0.00 0.00 2.80; C2 -1.07 -0.78 3.14; F3 -1.25 -0.62 4.47; F4 -0.72 -2.07 2.94; C5 -2.34 -0.40 2.38; C6 -2.56 1.00 2.12; H7 -1.75 1.68 2.39; C8 -3.90 1.63 2.07; C9 -4.09 2.76 3.09; F10 -5.22 3.47 2.88; F11 -3.04 3.62 3.09; F12 -4.18 2.24 4.34; O13 -5.01 0.83 2.03; Si14 -4.66 -1.63 1.87; H15 -5.64 -2.01 2.94; O16 -3.35 -1.19 2.85; Rh(s) -2.20 -0.14 0.26; Rh(s) -3.61 2.24 0.08; Rh(s) -4.99 -0.08 0.11; Rh(s) -3.58 -2.52 0.02; Rh(s) -6.32 -2.48 0.04"}}, "run_times": ["a search for a fragment's poses with the learned potential PET-MAD (116 atoms): 1,329 s on 16 vCPUs (Intel Xeon).", "a search for a step's saddles with the learned potential PET-MAD (116 atoms): 1,775 s on 16 vCPUs (AMD EPYC).", "rev-vdW-DF2 search for a saddle and its ends in our DFT code, with the learned potential PET-MAD choosing the steps (116 atoms): 599 s on 16 vCPUs (AMD EPYC).", "rev-vdW-DF2 relaxation of a slab in our DFT code (100 atoms): 59 s on 16 vCPUs (AMD EPYC).", "rev-vdW-DF2 single point on a slab in our DFT code, with a search for lower electronic states, 3 runs (100 to 116 atoms): 37 to 1,078 s each on 16 vCPUs (AMD EPYC).", "r²SCAN+rVV10 single point on a slab in our DFT code, with a search for lower electronic states, 2 runs (100 to 116 atoms): 352 to 793 s each on 16 vCPUs (AMD EPYC).", "optB88-vdW single point on a slab in our DFT code, with a search for lower electronic states, 2 runs (100 to 116 atoms): 75 to 175 s each on 16 vCPUs (AMD EPYC, Intel Xeon).", "RPBE single point on a slab in our DFT code, with a search for lower electronic states, 2 runs (100 to 116 atoms): 57 to 129 s each on 16 vCPUs (AMD EPYC, Intel Xeon).", "searches for saddles and their ends with a learned potential, and not DFT (116 atoms): 14 s on one shared H100.", "rev-vdW-DF2 force constants of an adsorbate by finite differences in our DFT code, 3 runs (116 atoms): 1,525 to 5,978 s each on 16 vCPUs (AMD EPYC, Intel Xeon)."]}